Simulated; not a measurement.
{"subject": "Segregation of W in place of Si to the Σ11 (113)[1-10] symmetric tilt boundary of NiSi2 (fluorite)", "series": ["Guests in place of Si at the Σ11 (113)[1-10] symmetric tilt boundary of NiSi2 (fluorite), in which the guest changes", "W in place of Si at the grain boundaries of NiSi2 (fluorite), in which the boundary changes"], "method": "Plane-wave PAW r²SCAN, at a cutoff of 480 eV, with no spin–orbit coupling, zero-point energy or entropy. The periodic cell has 126 sites and one guest for every 0.72 nm² of the boundary, 8.5 Å from its images. Its size is fixed, and its second boundary, whose atoms are held, is 11.7 Å away. The learned potential PET-MAD proposed forms at the boundary from 41 starts. r²SCAN relaxed 5 of those forms, mostly the likeliest to be lowest. The perfect crystal, in a cell of 96 sites, was searched likewise. Throughout, the perfect crystal included, the guest replaces one Si atom. It may prefer another sort of site, which isn't compared here. A guest beside a vacancy wasn't tried, and a large one may lie lower there. Relaxations ran to 0.015 eV/Å, looser than the program's default, on 5 k-points with a Gaussian smearing of 0.25 eV. Each energy is a single point on 35 k-points, at a smearing of 0.15 eV, with a search for lower electronic states, extrapolated to no smearing. In those the program solves a few k-points and interpolates to the rest, which isn't its default, and the search's trials take a coarser mesh. The other cells' meshes are about as dense. The other methods are such single points on r²SCAN's lowest structures, scaled to their own volume of NiSi2: PBEsol (360 eV, lengths × 1.0007) and RPBE (360 eV, lengths × 1.0174). Neighbours are an element's atoms up to 1.25 times as far as its nearest. A segregation energy is a form's energy less that of the guest's lowest form in the perfect crystal, so a negative one means that the boundary binds it. Whether the guest would dissolve or precipitate isn't tested.", "known_errors": "In our tests on 6 cases in conducting compounds, twice the area moved the lowest segregation energy by 0.03 eV on average (3% of the mean size, and at most 0.05 eV), and the change in the work of separation by 0.02 eV on average (2% of the mean size, and at most 0.03 eV). Harder searches on other potentials found a form over 0.05 eV lower, in the bulk or at the boundary, in 1 of 20 random cases, and on the faces in 1 of 20. The wider cells were of NiAl, RuAl and TiN, the searches were in those, ZrN and TaN, and neither had a silicide or an antisite. ", "lab_check": "Too few measurements could be compared to pass or fail our segregation energies in conducting compounds. Against the only one, a loosely measured free energy in NiAl, r²SCAN bound the guest too strongly, by 438% of the measured size.", "clean_boundary": {"method": "r²SCAN", "crystal": "fluorite", "sigma": 11, "disorientation_deg": 50.48, "energy_J_m2": 0.734, "excess_volume_A": 0.31, "work_of_separation_J_m2": 2.15, "roomiest_hole_radius_A": 2.31, "roomiest_hole_radius_in_the_bulk_A": 2.33, "repeat_in_coincidence_cells": 1, "found_by": "A search of 2,707 trials on interatomic potentials, ranked by the learned PET-MAD, varied the grains' slide, the boundary's number of atoms and its repeat, at the crystal's composition. r²SCAN relaxed the lowest candidates, and this is the lowest of those that ended soundly, or the simplest that ties with it."}, "in_the_perfect_crystal": [{"form": "off its site, with one Si site left empty 2.4 Å away", "r²SCAN": {"site_without_the_guest": {"neighbours": "4 Ni at a mean 2.33 Å and 6 Si at a mean 2.69 Å", "Voronoi_volume_A3": 14.0}, "guest_off_that_site_A": 2.42, "guest_to_neighbours_A": {"Si": [2.4, 2.46, 2.46, 2.47, 2.47, 2.47, 2.47], "Ni": [2.74, 2.74, 2.74, 2.84, 2.84, 2.84]}, "guest_Voronoi_volume_A3": 12.4, "largest_move_of_the_host_A": 0.16, "guest_Bader_charge_e": 0.18, "guest_Hirshfeld_moment_muB": 0.0}, "PBEsol": {"guest_Hirshfeld_moment_muB": 0.0}, "RPBE": {"guest_Hirshfeld_moment_muB": 0.0}}], "at_the_boundary": [{"form": "in place of Si, on the plane", "such_places_per_nm2": 4.16, "r²SCAN": {"site_without_the_guest": {"neighbours": "3 Ni at a mean 2.38 Å and 4 Si at a mean 2.54 Å", "Voronoi_volume_A3": 14.8}, "guest_off_that_site_A": 0.42, "guest_to_neighbours_A": {"Si": [2.43, 2.57, 2.68, 2.68, 2.81, 2.81], "Ni": [2.53, 2.65, 2.65, 2.89, 2.89]}, "guest_Voronoi_volume_A3": 14.8, "largest_move_of_the_host_A": 0.34, "guest_Bader_charge_e": 0.63, "guest_Hirshfeld_moment_muB": 0.0, "segregation_energy_eV": -0.75}, "PBEsol": {"guest_Hirshfeld_moment_muB": 0.0}, "RPBE": {"guest_Hirshfeld_moment_muB": 0.0}}, {"form": "off its site, 2.4 Å from the plane, with one Si site (the tightest) left empty 2.3 Å away", "such_places_per_nm2": 8.31, "r²SCAN": {"site_without_the_guest": {"neighbours": "4 Ni at a mean 2.35 Å and 6 Si at a mean 2.70 Å", "Voronoi_volume_A3": 14.1}, "guest_off_that_site_A": 2.31, "guest_to_neighbours_A": {"Si": [2.45, 2.46, 2.49, 2.51, 2.53, 2.63, 2.68], "Ni": [2.62, 2.77, 2.78, 2.81, 2.84, 2.87]}, "guest_Voronoi_volume_A3": 13.1, "largest_move_of_the_host_A": 0.9, "guest_Bader_charge_e": 0.39, "guest_Hirshfeld_moment_muB": 0.0}}, {"form": "off its site, 1.0 Å from the plane, with one Si site (the roomiest) left empty 1.8 Å away", "such_places_per_nm2": 4.16, "r²SCAN": {"site_without_the_guest": {"neighbours": "3 Ni at a mean 2.36 Å and 4 Si at a mean 2.48 Å", "Voronoi_volume_A3": 15.3}, "guest_off_that_site_A": 1.76, "guest_to_neighbours_A": {"Si": [2.42, 2.44, 2.45, 2.46, 2.51, 2.61], "Ni": [2.7, 2.8, 2.82, 2.82, 2.89]}, "guest_Voronoi_volume_A3": 14.3, "largest_move_of_the_host_A": 0.78, "guest_Bader_charge_e": 0.25, "guest_Hirshfeld_moment_muB": 0.0}}, {"form": "off its site, 0.9 Å from the plane, with one Si site left empty 2.4 Å away", "such_places_per_nm2": 8.31, "r²SCAN": {"site_without_the_guest": {"neighbours": "4 Ni at a mean 2.37 Å and 6 Si at a mean 2.77 Å", "Voronoi_volume_A3": 14.8}, "guest_off_that_site_A": 2.44, "guest_to_neighbours_A": {"Si": [2.47, 2.47, 2.48, 2.51, 2.51, 2.56, 3.08], "Ni": [2.78, 2.8, 2.8, 2.85, 2.85]}, "guest_Voronoi_volume_A3": 14.4, "largest_move_of_the_host_A": 1.0, "guest_Bader_charge_e": 0.31, "guest_Hirshfeld_moment_muB": 0.37}}, {"form": "off its site, 2.4 Å from the plane, with one Si site left empty 2.4 Å away", "such_places_per_nm2": 8.31, "r²SCAN": {"site_without_the_guest": {"neighbours": "4 Ni at a mean 2.32 Å and 5 Si at a mean 2.70 Å", "Voronoi_volume_A3": 14.5}, "guest_off_that_site_A": 2.4, "guest_to_neighbours_A": {"Si": [2.42, 2.44, 2.46, 2.53, 2.54, 2.57, 2.6], "Ni": [2.64, 2.73, 2.75, 2.76, 2.8, 2.97]}, "guest_Voronoi_volume_A3": 12.6, "largest_move_of_the_host_A": 0.35, "guest_Bader_charge_e": 0.25, "guest_Hirshfeld_moment_muB": 0.0, "segregation_energy_eV": 0.87}}], "lowest_form": {"segregation_energy_eV": {"r²SCAN": -0.75, "PBEsol": -0.83, "RPBE": -0.69}, "agreement": "The methods agree on the sign. In r²SCAN, PBEsol and RPBE the boundary binds the guest. They span 0.14 eV, or 17% of the largest."}, "cohesion": {"method": "The cell is parted at the weakest cut that was found for the clean boundary (others may be as weak) by 13 Å of vacuum, with a dipole correction, and relaxed. The change in the work of separation is the guest's energy on the faces less that in its lowest form at the boundary (Rice and Wang's measure), so a positive one strengthens it and a negative one embrittles it. This is ideal brittle parting, with no plasticity, and it matters only as far as the guest gathers there. r²SCAN relaxed 4 of the potential's forms on the faces.", "lab_check": "Too few measurements could be compared to pass or fail our changes to cohesion in conducting compounds. r²SCAN had the right sign for 0 of 2 guests that mechanical tests find to strengthen NiAl's boundaries, or for 2 of 2 with the guest left where the cut finds it. No other compound was checked.", "with_the_guest_in_its_lowest_form_on_or_just_under_either_face": {"form": "1.0 Å beneath the outermost plane of a face that ends in Ni and Si, though open to the vacuum, with one Si site left empty 2.2 Å away", "r²SCAN": {"site_without_the_guest": {"neighbours": "2 Ni at a mean 2.37 Å and 3 Si at a mean 2.57 Å"}, "guest_off_that_site_A": 2.24, "guest_to_neighbours_A": {"Si": [2.45, 2.46, 2.48, 2.48, 2.49, 2.53], "Ni": [2.75, 2.75, 2.77, 2.77, 2.77]}, "largest_move_of_the_host_A": 0.33, "guest_Bader_charge_e": 0.28, "guest_Hirshfeld_moment_muB": 0.34, "change_in_work_function_eV": -0.25}, "PBEsol": {"guest_Hirshfeld_moment_muB": 0.0}, "RPBE": {"guest_Hirshfeld_moment_muB": 0.0}, "change_in_work_of_separation_eV_per_guest": {"r²SCAN": 1.35, "PBEsol": 1.18, "RPBE": 0.98}, "at_this_coverage": {"r²SCAN": {"J_m2": 0.3, "percent_of_the_clean_work": 13.9}}}, "with_the_guest_left_where_that_cut_finds_it": {"form": "in place of Si, 0.6 Å beneath the outermost plane of a face that ends in Ni and Si, though open to the vacuum", "r²SCAN": {"site_without_the_guest": {"neighbours": "3 Ni at a mean 2.43 Å and 5 Si at a mean 2.69 Å"}, "guest_to_neighbours_A": {"Ni": [2.46, 2.47, 2.48], "Si": [2.56, 2.57, 2.7, 2.71, 2.71]}, "largest_move_of_the_host_A": 0.09, "guest_Bader_charge_e": 0.62, "guest_Hirshfeld_moment_muB": 0.0, "change_in_work_function_eV": -0.12, "segregation_energy_eV": 1.65}, "PBEsol": {"guest_Hirshfeld_moment_muB": 0.0}, "RPBE": {"guest_Hirshfeld_moment_muB": 0.0}, "change_in_work_of_separation_eV_per_guest": {"r²SCAN": 2.41, "PBEsol": 2.37, "RPBE": 2.13}, "at_this_coverage": {"r²SCAN": {"J_m2": 0.54, "percent_of_the_clean_work": 24.9}}, "agreement": "The methods agree on the sign. In r²SCAN, PBEsol and RPBE it raises the work of this parting, which isn't the easiest. They span 0.28 eV, or 12% of the largest."}}, "structure": {"about": "The lowest form at the boundary, relaxed in r²SCAN, in Å, from the guest outwards. The boundary is normal to z.", "cell": [[5.713, -6.316, 0.0], [5.713, 6.316, 0.0], [0.0, 0.0, 23.364]], "atoms": "W 0.00 0.00 0.00; Si -1.52 1.89 0.00; Ni -0.07 -2.53 0.00; Si 1.98 1.63 0.00; Ni 1.63 0.63 -1.99; Ni 1.63 0.63 2.00; Si 1.73 -1.59 -1.27; Si 1.73 -1.59 1.28; Si -1.92 -1.61 -1.28; Si -1.92 -1.61 1.28; Ni -2.12 0.65 -1.85; Ni -2.11 0.65 1.86; Si -0.25 1.16 -3.01; Si -0.25 1.16 3.02; Si -3.46 0.14 0.00; Si 4.00 0.18 0.01; Si 1.74 2.98 2.09; Si 1.74 2.99 -2.08; Si -0.18 -3.46 -2.12; Si -0.18 -3.46 2.12; Si -2.11 3.02 -2.10; Si -2.11 3.02 2.10; Ni 3.70 -2.15 0.00; Si 1.72 -0.55 -3.89; Si 1.72 -0.55 3.89; Si -2.11 -0.51 -3.83; Si -2.11 -0.51 3.83; Ni 1.86 4.11 0.00; Ni 1.71 -2.81 -3.32; Ni 1.71 -2.81 3.32; Ni -2.08 -2.76 -3.31; Ni -2.08 -2.77 3.31; Si 0.32 -4.80 0.00; Ni -0.19 3.47 -3.34; Ni -0.19 3.47 3.34; Si 3.56 1.18 -3.06; Si 3.56 1.18 3.06; Si -0.09 4.68 -1.31; Si -0.09 4.68 1.32; Si -0.19 -2.26 -4.56; Si -0.19 -2.26 4.56; Ni -0.21 0.00 -5.10; Ni -0.21 0.00 5.11; Si -4.03 1.14 -2.99; Si -4.03 1.14 3.00; Si -0.19 2.30 -5.35; Si -0.19 2.30 5.35; Ni -0.30 -5.75 -1.96; Ni -0.30 -5.75 1.97; Si 3.61 -2.26 -4.56; Si 3.61 -2.26 4.56; Ni 3.61 0.00 -5.15; Ni 3.61 0.00 5.15; Si 1.72 4.06 -4.54; Si 1.72 4.06 4.54; Ni -4.01 0.01 -5.10; Ni -4.01 0.00 5.11; Si 1.69 0.57 -6.32; Si 1.69 0.57 6.32; Si -2.11 0.57 -6.30; Si -2.11 0.57 6.31; Si 1.72 -4.01 -5.33; Si 1.71 -4.01 5.33; Si -0.21 5.74 -3.87; Si -0.21 5.74 3.88; Si -2.09 -3.99 -5.33; Si -2.09 -4.00 5.34; Si -0.20 -1.18 -7.09; Si -0.20 -1.18 7.09; Ni 1.72 2.89 -6.52; Ni 1.73 2.89 6.52; Ni -0.19 -3.44 -6.53; Ni -0.18 -3.44 6.53; Ni -2.10 2.88 -6.53; Ni -2.10 2.88 6.53; Si 3.60 -1.18 -7.11; Si 3.61 -1.18 7.12; Si -4.01 -1.18 -7.09; Si -4.01 -1.18 7.09; Si 1.71 -2.91 -7.81; Si 1.71 -2.91 7.82; Ni 1.69 -0.63 -8.32; Ni 1.69 -0.63 8.33; Si -0.19 3.41 -7.81; Si -0.19 3.41 7.81; Si -0.20 -5.75 -6.32; Si -0.20 -5.75 6.32; Si -2.09 -2.90 -7.81; Si -2.09 -2.90 7.82; Ni -2.11 -0.63 -8.31; Ni -2.11 -0.63 8.32; Si 1.74 1.72 -8.61; Si 1.75 1.72 8.61; Si -2.06 1.72 -8.61; Si -2.06 1.72 8.62; Si -0.24 -0.10 -9.59; Si -0.23 -0.10 9.59; Si -0.16 -4.60 -8.61; Si -0.16 -4.60 8.61; Ni -0.13 2.24 -9.74; Ni -0.13 2.24 9.74; Ni -0.20 5.68 -8.32; Ni -0.20 5.68 8.33; Si 3.58 -0.10 -9.59; Si 3.58 -0.09 9.59; Si -4.03 -0.10 -9.59; Si -4.04 -0.09 9.59; Si 1.58 -1.81 -10.35; Si 1.58 -1.81 10.35; Ni 3.68 2.24 -9.74; Ni 3.68 2.24 9.74; Ni 1.77 -4.07 -9.74; Ni 1.77 -4.07 9.74; Si -2.23 -1.81 -10.35; Si -2.23 -1.81 10.35; Si -0.32 4.51 -10.35; Si -0.32 4.51 10.35; Ni -0.35 -1.22 -11.68; Si -0.80 1.23 -11.68; Si 1.14 2.73 -11.68; Si 3.01 1.23 -11.68; Si -0.77 -3.58 -11.68; Ni 3.46 -1.22 -11.68; Si -2.67 2.73 -11.68; Ni -4.16 -1.22 -11.68; Si 1.11 -5.08 -11.68"}, "run_times": ["relaxations with the learned potential PET-MAD, which propose the guest's sites, 3 runs (96 to 126 atoms): 44 to 230 s each on 16 vCPUs (AMD EPYC, Intel Xeon).", "r²SCAN relaxation, 21 runs (96 to 126 atoms): 52 to 1,723 s each on 8 vCPUs (AMD EPYC, AMD EPYC 9755, Intel Xeon, Intel Xeon 6975P-C).", "r²SCAN single point, with a search for lower electronic states, in the DFT code, 2 runs (96 atoms): 395 to 416 s each on 8 vCPUs (AMD EPYC, Intel Xeon).", "PBEsol stresses of the perfect crystal, for its lattice, in the DFT code (3 atoms): 6 s on 16 vCPUs (AMD EPYC).", "PBEsol single point, with a search for lower electronic states, in the DFT code, 4 runs (96 to 126 atoms): 155 to 369 s each on 8 vCPUs (AMD EPYC, AMD EPYC 9755, Intel Xeon).", "RPBE stresses of the perfect crystal, for its lattice, in the DFT code (3 atoms): 6 s on 16 vCPUs (AMD EPYC).", "RPBE single point, with a search for lower electronic states, in the DFT code, 4 runs (96 to 126 atoms): 210 to 449 s each on 8 vCPUs (AMD EPYC, Intel Xeon, Intel Xeon 6975P-C).", "r²SCAN single point, with a search for lower electronic states, in the DFT code (126 atoms): 53 s on one H200.", "r²SCAN single point, with a search for lower electronic states, in the DFT code, 9 runs (126 atoms): 31 to 79 s each on one H100.", "PBEsol single point, with a search for lower electronic states, in the DFT code, 3 runs (126 atoms): 21 to 25 s each on one H100.", "RPBE single point, with a search for lower electronic states, in the DFT code, 3 runs (126 atoms): 24 to 28 s each on one H100."]}